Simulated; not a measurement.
{"formula": "BaP4O11", "space_group": "P2_1/c", "property": "electric field gradients and quadrupole couplings", "method": {"name": "r²SCAN", "program": "dft", "known_error": "In our tests on 74 crystals, 83 quadrupole couplings of various elements lay typically 10% from the measured ones, and within 25% four times in five, though small ones can be far off."}, "notes": ["The gradients are for atoms at rest. Vzz is the tensor's principal value of largest size. A coupling is the size of eQVzz/h, for the isotope's tabulated quadrupole moment Q (Stone, IAEA, INDC(NDS)-0833, 2021). A site's number counts its element's sites in the structure's order.", "The remaining notes are on the crystal's structure and ground state.", "The gap in r²SCAN is typically 20 to 30% too narrow, by our tests."], "caution": "The crystal's structure or ground state is in some doubt; see the notes after the results.", "structure": {"cell": {"a": 9.377, "b": 12.836, "c": 13.034, "beta": 133.67}, "sites": [["Ba", "4e", 0.0379, 0.0178, 0.2688], ["P", "4e", 0.3391, 0.2119, 0.9199], ["P", "4e", 0.3831, 0.6657, 0.6108], ["P", "4e", 0.3882, 0.6676, 0.2748], ["P", "4e", 0.4964, 0.0008, 0.6922], ["O", "4e", 0.1919, 0.2042, 0.3435], ["O", "4e", 0.2141, 0.6108, 0.4842], ["O", "4e", 0.2225, 0.6141, 0.2401], ["O", "4e", 0.306, 0.5187, 0.0467], ["O", "4e", 0.287, 0.1005, 0.8943], ["O", "4e", 0.3104, 0.7495, 0.6557], ["O", "4e", 0.3173, 0.5217, 0.7697], ["O", "4e", 0.4585, 0.0963, 0.7552], ["O", "4e", 0.4814, 0.2373, 0.089], ["O", "4e", 0.4592, 0.0967, 0.2071], ["O", "4e", 0.5057, 0.7352, 0.5966]], "relaxed_in": "r²SCAN", "starting_structure": "a calculated one from the Materials Project"}, "values": {"sites": {"Ba": {"Vzz_1e21_V_per_m2": -13.7, "asymmetry": 0.11, "isotope": "137Ba", "quadrupole_coupling_size_MHz": 78.3, "highest_NQR_line_MHz": 39.2}, "P1": {"Vzz_1e21_V_per_m2": -10.5, "asymmetry": 0.39}, "P2": {"Vzz_1e21_V_per_m2": -6.51, "asymmetry": 0.36}, "P3": {"Vzz_1e21_V_per_m2": -6.4, "asymmetry": 0.37}, "P4": {"Vzz_1e21_V_per_m2": -10.3, "asymmetry": 0.44}, "O1": {"Vzz_1e21_V_per_m2": 7.9, "asymmetry": 0.04, "Vzz_axis": "towards a neighbouring P", "isotope": "17O", "quadrupole_coupling_size_MHz": 4.89, "highest_NQR_line_MHz": 1.47}, "O2": {"Vzz_1e21_V_per_m2": 7.73, "asymmetry": 0.07, "Vzz_axis": "towards a neighbouring P", "isotope": "17O", "quadrupole_coupling_size_MHz": 4.78, "highest_NQR_line_MHz": 1.43}, "O3": {"Vzz_1e21_V_per_m2": 7.7, "asymmetry": 0.08, "Vzz_axis": "towards a neighbouring P", "isotope": "17O", "quadrupole_coupling_size_MHz": 4.77, "highest_NQR_line_MHz": 1.43}, "O4": {"Vzz_1e21_V_per_m2": 7.97, "asymmetry": 0.08, "Vzz_axis": "towards a neighbouring P", "isotope": "17O", "quadrupole_coupling_size_MHz": 4.93, "highest_NQR_line_MHz": 1.48}, "O5": {"Vzz_1e21_V_per_m2": 7.42, "asymmetry": 0.03, "Vzz_axis": "towards a neighbouring P", "isotope": "17O", "quadrupole_coupling_size_MHz": 4.59, "highest_NQR_line_MHz": 1.38}, "O6": {"Vzz_1e21_V_per_m2": 14.6, "asymmetry": 0.23, "Vzz_axis": "at 19° to its shortest bond (to P)", "isotope": "17O", "quadrupole_coupling_size_MHz": 9.05, "highest_NQR_line_MHz": 2.69}, "O7": {"Vzz_1e21_V_per_m2": 7.99, "asymmetry": 0.08, "Vzz_axis": "towards a neighbouring P", "isotope": "17O", "quadrupole_coupling_size_MHz": 4.94, "highest_NQR_line_MHz": 1.48}, "O8": {"Vzz_1e21_V_per_m2": 13.3, "asymmetry": 0.39, "Vzz_axis": "at 25° to its shortest bond (to P)", "isotope": "17O", "quadrupole_coupling_size_MHz": 8.21, "highest_NQR_line_MHz": 2.4}, "O9": {"Vzz_1e21_V_per_m2": 13.6, "asymmetry": 0.35, "Vzz_axis": "at 22° to its shortest bond (to P)", "isotope": "17O", "quadrupole_coupling_size_MHz": 8.42, "highest_NQR_line_MHz": 2.47}, "O10": {"Vzz_1e21_V_per_m2": 13.3, "asymmetry": 0.38, "Vzz_axis": "at 24° to its shortest bond (to P)", "isotope": "17O", "quadrupole_coupling_size_MHz": 8.22, "highest_NQR_line_MHz": 2.4}, "O11": {"Vzz_1e21_V_per_m2": 13.8, "asymmetry": 0.32, "Vzz_axis": "at 21° to its shortest bond (to P)", "isotope": "17O", "quadrupole_coupling_size_MHz": 8.51, "highest_NQR_line_MHz": 2.5}}}, "ground_state": {"method": "r²SCAN", "program": "dft", "energy_above_hull_meV_per_atom": 5, "magnetic_order": "none"}, "notes_on_the_results": {"notes": ["By Löwdin's projections, O11's p orbital along the axis of Vzz holds 1.47 electrons, and the two across it 1.81 each on average; O6's p orbital along the axis of Vzz holds 1.47 electrons, and the two across it 1.82 each on average; O9's p orbital along the axis of Vzz holds 1.47 electrons, and the two across it 1.81 each on average. These counts move charge from anions to cations, so they compare only between sites with like neighbours, and to about 0.03 electron. In our tests such counts followed large changes of a gradient, but not always those of about 10%.", "The remaining notes are on the crystal's structure and ground state.", "Learned potentials relaxed some other structures of this formula and put them higher, and DFT didn't calculate them, so one may still be lower."]}, "run_times": {"this_property": ["r²SCAN single point with electric field gradients (64 atoms, 36 k-points): 28 s on 16 vCPUs (AMD EPYC).", "r²SCAN single point (64 atoms, 36 k-points): 54 s on 16 vCPUs (AMD EPYC).", "Together these used 22 vCPU-minutes."]}}